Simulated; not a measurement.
{"formula": "Pb2NiWO6", "space_group": "Fm-3m", "property": "magnetic ground state among collinear orders", "method": {"name": "r²SCAN+U (U = 2.4 eV on Ni and 3 eV on W)", "program": "dft", "known_error": "On oxides and halides with a U in our tests, it told rightly whether a magnet has a net moment or is an antiferromagnet in 158 of 184, missed measured ordered moments by 0.3 μB on average, and gave an order to 10 of 11 that really have none. Its competing phases and elements may have used one too. Put on one zero, their energies agreed within 0.13 meV per atom in nine of ten, but about one magnetic run in fifty ended in another state."}, "notes": ["The moments are spins alone, and a site's is that within a sphere whose radius is about 0.4 of its atom's shortest bond.", "The values with spin–orbit coupling rest on a further run, with no atom moved and the spins started along c. All the others leave it out.", "In our tests on oxides of divalent Mn or Ni, the gap in r²SCAN with a U was mostly too narrow, by up to 1.8 eV.", "With spin–orbit coupling a gap in r²SCAN+U is usually too narrow, so it needn't be nearer the real one than the gap without."], "caution": "Some of these results are doubtful; see the notes after them.", "structure": {"cell": {"a": 7.954}, "sites": [["Pb", "8c", 0.25, 0.25, 0.25], ["Ni", "4a", 0, 0, 0], ["W", "4b", 0.5, 0.5, 0.5], ["O", "24e", 0.2587, 0, 0]], "relaxed_in": "r²SCAN+U (U = 2.4 eV on Ni and 3 eV on W)", "starting_structure": "a calculated one from the Materials Cloud three-dimensional crystals database, as copied in the data set Massive Atomic Diversity"}, "values": {"magnetic_order": "antiferromagnetic", "kind_of_order_is_decided_in_this_method": true, "net_moment_μB_per_formula_unit": 0.0, "site_moments_μB": {"Ni": [1.72, -1.72]}, "with_spin_orbit": {"sizes_of_spin_moments_μB": {"Ni": 1.72}}, "without_it_on_the_same_k_points": {"sizes_of_spin_moments_μB": {"Ni": 1.72}}, "list_of_orders": [{"order": "the ground state's order (spins opposed in half of the Ni–Ni pairs at 5.62 Å)", "energy_meV_per_magnetic_atom": -13.2}, {"order": "spins opposed in 2/3 of the Ni–Ni pairs at 5.62 Å", "energy_meV_per_magnetic_atom": -0.8}, {"order": "parallel spins", "energy_meV_per_magnetic_atom": 0}, {"order": "no moments", "energy_meV_per_magnetic_atom": 2526}]}, "ground_state": {"method": "r²SCAN+U", "program": "dft", "energy_above_hull_meV_per_atom": 39}, "notes_on_the_results": {"notes": ["By their coarse meshes of k-points, the list's energies can be several meV off.", "Spins are opposed in half of the Ni–Ni pairs at 5.62 Å and in all at 7.95 Å. The spins form alternating (111) layers, 4.6 Å apart.", "This is the lowest state found from four collinear starts. The list's distances and energies, per Ni, are from rougher runs with fewer k-points, on the structure relaxed from parallel spins. With the full k-points, and relaxed only where that promised a gain, this state lies 13.2 meV per Ni below parallel spins. Relaxing this order promised next to no gain, so its structure is the one to which the parallel start relaxed. In the list, the state at +2526 is a metal."]}}